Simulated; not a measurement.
{"step": "Al(N(CH3)2)2* + ScI3* → Al(N(CH3)2)2I* + ScI2*", "face": "Al₃Sc(111)", "about": "Part of a network of reactions for the thermal atomic layer deposition of Al3Sc on itself. The slab was cut from the crystal at rev-vdW-DF2's lattice (a = 4.094 Å), and is 7.3 Å thick, with its lowest 50% of atoms held and Al and Sc outermost. In rev-vdW-DF2 it had the lowest surface energy of 9 endings of 5 low-index faces that aren't polar, each in its smallest cell, at chemical potentials midway between those of the film's equilibria with its two neighbouring solids. In rev-vdW-DF2's tests of this slab with Cl, CO and an adatom, a finer k-mesh than the energies' moved an energy of adsorption by up to 0.03 eV (2.3%), a wider cell (where the site was the same) by 0.04 eV (2.8%), and more held layers by 0.11 eV (7.6%), where the percentages are of those energies' mean size.", "method": "Plane-wave PAW DFT in our DFT code. rev-vdW-DF2 made the structures and vibrations, from starts that learned potentials proposed, and r²SCAN+rVV10, optB88-vdW and RPBE are single points on those structures. optB88-vdW is close kin to rev-vdW-DF2, so their agreement shows little, and RPBE has no dispersion, so it binds large fragments too weakly. A star marks what is adsorbed. Each fragment is alone in its cell on a clean face, where a film that grows is crowded and rough. Energies are electronic, with no zero-point energy unless they say so. The slab is Al84Sc28, with its lowest 56 atoms held, in a cell of 2.03 nm² by 25 Å, with a dipole correction. Its k-mesh is 2×2 shifted for structures and 2×2 shifted for energies, which are extrapolated from a Gaussian smearing of 0.2 eV. Each energy had a search for lower electronic states. rev-vdW-DF2's also tested for a magnet, and the other methods have spin only where it found one. Wavenumbers are with the slab held still, so by the reduced mass the stretch of a bond to one of its atoms is too low, by up to about half where that atom is much the lighter. Reactants and products are each at their lowest found, and apart, from runs that aren't among those timed here. For a metal complex that any cycle doses, a whole silane, H2, O2, O3 and N2O, that is only among the forms in which it lands from the gas. Atoms count as bonded within 1.22 times the sum of their covalent radii plus 0.1 Å, and hollows of different stacking aren't told apart.", "search": "The learned potential PET-MAD began 18 scans and 40 guesses with the bonds half made, and refined the lowest, which it also tried at 24 other places. Another learned potential climbed from 32 copies of the lowest tops. DFT tried 4 of the lowest paths, and a lower one may exist. Moves between sites and conformers are taken to be faster than the step. One calculator jumped between all these structures, which is the likely cause of any warning on its trajectory's energy.", "known_errors": ["Against 15 barriers of small molecules on Ru, Rh, Ir and NiAl, derived from measurements (three are those of functionals that match molecular beams, one of them RPBE), the mean absolute error was 0.41 eV (46% of the mean size) in rev-vdW-DF2, 0.50 (55%) in r²SCAN+rVV10, 0.35 (39%) in optB88-vdW and 0.16 (18%) in RPBE. On average rev-vdW-DF2 put the 7 from the gas 0.56 eV (77%) too low, the 5 splittings on the surface 0.29 eV (31%) too low and the 3 recombinations 0.28 eV (22%) too high. In rev-vdW-DF2, 29 differences between them of over 0.2 eV (0.87 on average) were 58% off, and 86% had the right sign. So rev-vdW-DF2 missed our pass mark (0.2 eV and 25%, with differences under 50% off and 85% right in sign). RPBE met it. Trends between faces are barely tested. No measured case had a halogen, a precursor or a large ligand, or was on Mo or a silicide.", "In all 26 whole reactions that were checked against tabulated enthalpies (of metal halides, carbonyls and RuO₄), all four methods put the way from the gaseous precursor to the film too far uphill, by a mean 1.6 to 1.9 eV a molecule (47% to 57% of the mean size). Their spread doesn't show this error, and how it's shared among the steps is unknown.", "A random 162 steps were searched again on PET-MAD alone, about three times as hard and from another seed. In rev-vdW-DF2 its top was over 0.1 eV lower (about 14% of a typical barrier) in 24, and that much higher in 11. Only 10 of the lower ones were converged saddles that lead to the products, and those were at most 0.5 eV lower.", "As a test of the program alone, VASP made r²SCAN+rVV10 single points on the same structures for 1099 steps of smaller fragments without spin. Its barriers differed from our DFT code's by a mean 0.004 eV (0.6% of their mean size), and by at most 0.03."], "outcome": "The top is a saddle that was converged on DFT's forces, with a negative curvature along its mode. DFT relaxations from its two sides gave the structures before and after it. Those could stop at 0.05 eV/Å, so either may be a shelf and no true minimum.", "top_above_the_reactants_eV": {"r²SCAN+rVV10": 0.98, "RPBE": 1.21}, "reaction_energy_eV": {"rev-vdW-DF2": 0.8, "r²SCAN+rVV10": 0.78, "optB88-vdW": 0.78, "RPBE": 1.04, "range": "0.26 eV, 31% of their mean size (0.02 eV without RPBE)", "signs": "agree"}, "rates": {"about": "By transition-state theory, at kT/h over the highest in free energy of the top and the two sides, with no tunnelling, diffusion or count of equivalent paths. Where two fragments meet, a constant is per site, and is to be multiplied by both coverages. The adsorbate's atoms vibrate harmonically on a rigid slab, with imaginary modes and those under 50 cm⁻¹ raised to that, which understates the entropy of what is loosely bound.", "°C": [200, 300, 400], "forward": {"rev-vdW-DF2_zero_point_change_to_the_top_eV": 0.01, "rev-vdW-DF2_prefactor_over_the_top_at_300_°C_per_s": "2.8e+11", "log10_rate_constant_per_s": {"rev-vdW-DF2": [1.6, 3.3, 4.5], "r²SCAN+rVV10": [0.9, 2.8, 4.0], "optB88-vdW": [1.5, 3.3, 4.5], "RPBE": [-1.5, 0.7, 2.3], "range": [3.1, 2.6, 2.2], "range_without_RPBE": [0.7, 0.5, 0.5]}}, "backward": {"rev-vdW-DF2_zero_point_change_to_the_top_eV": -0.04, "rev-vdW-DF2_prefactor_over_the_top_at_300_°C_per_s": "1.4e+13", "log10_rate_constant_per_s": {"rev-vdW-DF2": [12.2, 12.5, 12.6], "r²SCAN+rVV10": [11.4, 11.7, 12.0], "optB88-vdW": [12.0, 12.3, 12.4], "RPBE": [11.6, 11.9, 12.2], "range": [0.8, 0.8, 0.6], "range_without_RPBE": [0.8, 0.8, 0.6]}}}, "in_rev-vdW-DF2": {"apart": {"Al(N(CH3)2)2*": "Al to 2 Al and 1 Sc; N to 1 Sc", "ScI3*": "Sc to 3 Al; I to 1 Sc (×3)", "Al(N(CH3)2)2I*": "Al to 2 Al and 1 Sc; N to 1 Sc; N to 1 Al", "ScI2*": "Sc to 3 Al; I to 1 Sc (×2)"}, "along_the_path": {"before": {"eV_against_the_top_on_the_structures_mesh": -0.69, "parting_Sc20–I22_Å": 2.8, "forming_Al1–I22_Å": 4.92, "bonded": "Al to 3 Al and 1 Sc; N to 1 Al; N to 1 Sc; Sc to 3 Al; I to 1 Sc (×3)"}, "top": {"eV_against_the_top_on_the_structures_mesh": 0.0, "parting_Sc20–I22_Å": 4.34, "forming_Al1–I22_Å": 3.02, "bonded": "Al to 3 Al and 1 Sc; N to 1 Al; N to 1 Sc; Sc to 3 Al; I to 1 Sc (×2); I to 1 Al and 1 Sc"}, "after": {"eV_against_the_top_on_the_structures_mesh": 0.0, "parting_Sc20–I22_Å": 4.44, "forming_Al1–I22_Å": 2.87, "bonded": "Al to 3 Al and 1 Sc; N to 1 Al; N to 1 Sc; Sc to 3 Al; I to 1 Sc (×2); I to 1 Al and 1 Sc"}}, "at_the_top": {"bonds_to_the_slab_Å": {"Al1–Al(s)": [2.5, 2.85, 2.86], "Al1–Sc(s)": [3.09], "N6–Al(s)": [2.16], "N15–Sc(s)": [2.5], "Sc20–Al(s)": [2.76, 2.87, 2.87], "I21–Sc(s)": [3.02], "I22–Sc(s)": [3.12], "I22–Al(s)": [3.15], "I23–Sc(s)": [3.03]}, "own_bonds_Å": {"Al1–N6": 1.96, "C2–N6": 1.48, "N6–C7": 1.48, "Al1–N15": 1.9, "C11–N15": 1.48, "N15–C16": 1.48, "Sc20–I21": 2.81, "Al1–I22": 3.02, "Sc20–I23": 2.81}, "bader_charge_e": "not given, as its basins were doubtful", "work_function_eV": {"clean": 4.43, "with_it": 4.0}, "d_band_centre_of_the_bonded_atoms_when_clean_eV": 1.96, "largest_move_of_a_slab_atom_Å": 0.42, "wavenumbers_cm-1": "13i 23 26 38 45 54 63 70 77 77 84 99 114 130 144 147 153 169 187 221 223 226 231 239 256 272 286 334 363 389 395 504 562 878 897 1002 1019 1068 1076 1083 1093 1124 1126 1191 1207 1368 1384 1405 1410 1416 1424 1429 1433 1438 1448 1452 1454 2861 2874 2879 2907 2920 2927 2934 2939 2958 2986 2994 3041", "structure_Å": "Al1 0.00 0.00 1.89; C2 -0.85 2.56 3.31; H3 -0.66 3.64 3.31; H4 -0.74 2.19 4.34; H5 -1.88 2.40 2.98; N6 0.11 1.90 2.39; C7 1.46 2.34 2.82; H8 1.66 2.07 3.87; H9 1.54 3.44 2.73; H10 2.25 1.88 2.19; C11 2.20 -1.27 3.26; H12 2.81 -2.19 3.28; H13 2.04 -0.96 4.31; H14 2.79 -0.50 2.75; N15 0.92 -1.52 2.57; C16 0.17 -2.55 3.30; H17 -0.01 -2.25 4.36; H18 -0.81 -2.73 2.83; H19 0.73 -3.50 3.31; Sc20 -6.59 2.01 2.00; I21 -8.13 -0.12 3.00; I22 -2.92 -0.22 2.63; I23 -7.16 4.57 3.00; Sc(s) 1.22 -2.29 0.21; Al(s) 1.87 0.49 -0.21; Al(s) -0.97 -0.51 -0.36; Al(s) -0.34 2.36 0.33; Al(s) -8.18 2.36 -0.24; Al(s) -5.19 3.32 -0.13; Al(s) -5.80 0.34 -0.20; Sc(s) -8.55 -0.47 0.03; Sc(s) -3.14 1.35 -0.06; Al(s) -3.74 -1.57 -0.10; Sc(s) -7.46 5.12 0.04"}}, "notes": ["Whatever has over nine atoms other than H is in a wider cell than the rest. Each energy is taken against its own cell's clean slab."], "run_times": ["a search for a fragment's poses with the learned potential PET-MAD (131 atoms): 1,043 s on 16 vCPUs (AMD EPYC).", "a search for a step's saddles with the learned potential PET-MAD (135 atoms): 2,008 s on 16 vCPUs (AMD EPYC).", "rev-vdW-DF2 search for a saddle and its ends in our DFT code, with the learned potential PET-MAD choosing the steps, 2 runs (135 atoms): 986 to 3,552 s each on 16 vCPUs (AMD EPYC, Intel Xeon).", "rev-vdW-DF2 relaxation of a slab in our DFT code (112 atoms): 53 s on 16 vCPUs (AMD EPYC).", "rev-vdW-DF2 single point on a slab in our DFT code, with a search for lower electronic states, 3 runs (112 to 135 atoms): 30 to 352 s each on 16 vCPUs (AMD EPYC, Intel Xeon).", "r²SCAN+rVV10 single point on a slab in our DFT code, with a search for lower electronic states, 2 runs (112 to 135 atoms): 117 to 126 s each on 16 vCPUs (AMD EPYC).", "optB88-vdW single point on a slab in our DFT code, with a search for lower electronic states, 2 runs (112 to 135 atoms): 43 to 51 s each on 16 vCPUs (AMD EPYC, Intel Xeon).", "RPBE single point on a slab in our DFT code, with a search for lower electronic states, 2 runs (112 to 135 atoms): 31 to 59 s each on 16 vCPUs (AMD EPYC).", "searches for saddles and their ends with a learned potential, and not DFT (135 atoms): 30 s on one shared H100.", "rev-vdW-DF2 force constants of an adsorbate by finite differences in our DFT code, 4 runs (135 atoms): 897 to 1,927 s each on 16 vCPUs (AMD EPYC, Intel Xeon)."]}